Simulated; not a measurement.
{"material": "amorphous SiO₂/largely crystalline HfO₂ with an oxide layer of 50% Be and 50% V", "family": "dipole layers between amorphous silica and largely crystalline hafnia", "design": {"dopant": "V", "codopant": "Be", "share": 50}, "added_cations_1e14_per_cm2": {"Be": 3.63, "V": 3.63}, "method": "Learned potentials made this structure. NEP89 quenched the two films, and PET-MAD relaxed them, and then, with every mass set to 25 u, melted the middle of the stack at 5000 K, held it at 3200 K for 4.5 ps, cooled it to 1400 K in 9 ps and then to 100 K, and relaxed it. r²SCAN at 500 eV (PAW, Γ point, dipole correction) then relaxed it for up to 12 steps, towards 0.12 eV/Å. Atoms tagged 0 stayed where the potentials put them, and those tagged 2 moved as one body. The undoped stacks' and crystalline oxides' values were calculated beforehand in the DFT code, with the same PAW files. A threshold shift is the vacuum step of a blank, which is the same stack with a layer of HfO₂, less this stack's.", "check_against_measurements": "This method missed its check: for six elements, differences between mean shifts were 0.32 V off, where 0.25 was allowed and predicting no change gives 0.44. That supports a large change's direction, and not its size. The other quantities are unchecked. No measured shift was compared for Be. No measured shift was compared for V.", "limits": "There is no silicon channel, gate metal or fixed charge, and the layer was put at the interface by hand. The potentials have no explicit long-range electrostatics. PET-MAD's energies favour large dipoles more than r²SCAN's do, so it probably exaggerates differences between layers. The slab's free faces can set its gap. The melt's height is fixed by an assumed volume for each oxide, which the added thickness mostly repeats.", "note": "This is one small glass. Its step scatters from glass to glass by 0.6 to 1.2 V, depending on the layer, so only the mean of many is a prediction. A state's shares are as the DFT code divides it among the atoms, and another division would give other shares.", "zero_of_the_shifts": "The blank only adds HfO₂ to HfO₂, which should shift nothing, yet its vacuum step lies 0.26 ± 0.05 V from that of the stack with no layer, for an unknown cause. So the zero of these shifts is unsure by about that much, and those from the blank were mostly more negative than the measured ones.", "threshold_shift_of_all_cells_V": {"mean": 0.004, "standard_error": 0.084, "cells": 123, "mean_from_the_stack_with_no_layer": 0.261}, "r2SCAN": {"vacuum_step_hafnia_less_silica_eV": -1.495, "slab_gap_eV": 2.266, "highest_filled_state_shares": {"O": 0.95, "Si": 0.0, "Hf": 0.03, "V": 0.01, "Be": 0.01}, "lowest_empty_state_shares": {"O": 0.26, "Si": 0.0, "Hf": 0.05, "V": 0.67, "Be": 0.01}, "threshold_shift_V": -0.113, "largest_force_left_eV_per_angstrom": 0.075, "dopants": {"Be": {"effective_coordination_number": 3.28, "oxygen_bond_angstrom": 1.594, "share_of_its_oxygens_on_Si": 0.36, "share_of_its_oxygens_on_Hf": 0.43}, "V": {"effective_coordination_number": 3.56, "oxygen_bond_angstrom": 1.704, "share_of_its_oxygens_on_Si": 0.25, "share_of_its_oxygens_on_Hf": 0.56}}, "Si_O_Si_bridges": 43, "oxygens_on_one_Si": 10, "O_O_bonds": 0}, "structure_from_the_learned_potentials": {"cell_angstrom": [10.5, 10.5, 29.0], "elements": "O O O Si O Si O Si O O O Si Si O Si O Si O O Si O O O Si Si O O O Si Si O Si O Si O Si O Si O Si O O Si O Si O O O O Si O O O O O O O O O O Si O Si O Si O O O O O Si O Hf Hf O Hf O O O O O O Hf O Hf Hf O Hf O Hf O O O O O Hf Hf Hf O O Hf O Hf O O O O Hf Hf O O O Hf O O O Hf O O Hf O O O Hf O O O O O O Hf O Hf O O O Hf O O Hf O O Hf O O O O O V O V O O O O V O O O Be O V O Be Be Be", "tags": "1110100110100011111010010000001110010101011001001011010100111100100011102221121221221211112211121112121211212121221211222122212121112122121212211111111111111111111111", "positions_angstrom": [[2.886, 5.914, 10.279], [10.393, 7.399, 14.429], [4.529, 0.235, 10.004], [3.048, 6.274, 8.642], [5.916, 6.137, 10.1], [3.704, 4.766, 6.177], [3.866, 1.414, 7.687], [3.45, 9.878, 10.918], [1.362, 7.428, 12.005], [5.513, 8.206, 5.562], [6.492, 4.862, 12.282], [8.765, 9.824, 6.495], [5.03, 0.634, 8.504], [2.208, 0.648, 5.738], [1.347, 0.392, 12.941], [8.277, 9.63, 11.429], [5.681, 7.415, 9.184], [8.969, 5.448, 12.485], [8.622, 1.414, 10.032], [8.962, 6.721, 6.686], [2.415, 6.865, 14.282], [8.94, 5.704, 7.966], [10.147, 10.12, 5.65], [3.142, 5.387, 14.203], [7.987, 1.631, 8.481], [7.657, 6.452, 5.715], [0.04, 3.918, 9.123], [5.44, 9.821, 7.613], [5.764, 9.775, 6.006], [8.961, 4.293, 8.762], [1.132, 9.436, 13.809], [6.899, 8.818, 11.608], [0.994, 1.49, 9.513], [3.611, 1.467, 6.087], [2.461, 5.691, 5.574], [7.478, 5.934, 12.975], [8.666, 0.412, 7.685], [9.338, 0.166, 10.876], [1.766, 6.825, 7.821], [1.015, 10.373, 9.241], [6.324, 6.992, 7.76], [7.762, 4.306, 9.949], [3.401, 4.466, 11.06], [6.371, 1.542, 8.554], [6.106, 6.777, 6.154], [2.731, 0.269, 12.089], [8.414, 3.063, 7.832], [5.112, 5.533, 5.751], [2.242, 9.601, 9.885], [1.471, 6.856, 6.212], [6.345, 8.597, 10.071], [10.145, 9.781, 9.802], [4.819, 0.511, 5.41], [3.221, 4.854, 12.626], [8.879, 8.308, 7.091], [4.881, 3.941, 10.603], [3.632, 4.993, 7.797], [3.628, 3.132, 5.764], [2.25, 4.369, 15.152], [0.196, 3.258, 11.655], [1.265, 7.766, 13.55], [7.225, 7.405, 12.378], [1.202, 9.896, 6.157], [1.726, 8.403, 5.677], [6.339, 4.722, 10.68], [1.096, 9.805, 7.761], [4.09, 7.516, 8.84], [7.354, 10.024, 5.678], [6.08, 9.724, 12.646], [2.399, 3.404, 10.41], [0.854, 2.97, 10.197], [10.402, 6.494, 5.944], [4.09, 9.372, 23.156], [9.347, 9.367, 23.168], [5.237, 0.619, 23.59], [2.198, 9.206, 19.415], [2.507, 5.875, 17.929], [0.311, 2.367, 21.771], [1.677, 0.641, 19.938], [5.563, 5.871, 21.771], [5.233, 4.122, 23.585], [6.823, 4.063, 19.952], [4.086, 5.868, 23.155], [8.093, 2.367, 21.585], [5.677, 9.35, 19.384], [1.428, 0.619, 22.053], [4.08, 3.973, 19.522], [0.43, 5.809, 19.01], [9.296, 7.088, 19.27], [7.612, 5.832, 19.218], [0.314, 9.369, 21.773], [8.088, 5.87, 21.584], [0.29, 5.496, 17.003], [2.291, 3.355, 17.333], [5.558, 6.048, 18.395], [1.423, 7.618, 22.049], [5.953, 5.58, 16.298], [2.394, 2.653, 19.226], [6.892, 7.785, 19.998], [2.797, 0.624, 23.528], [0.326, 0.519, 17.921], [10.49, 7.613, 23.583], [3.75, 5.962, 19.401], [5.233, 7.619, 23.586], [9.957, 4.328, 14.623], [6.364, 0.545, 20.017], [8.051, 0.619, 23.546], [9.329, 5.915, 15.679], [4.088, 2.368, 23.158], [4.05, 1.547, 18.534], [2.836, 5.865, 21.566], [5.761, 7.729, 16.14], [1.424, 4.117, 22.05], [2.842, 9.38, 21.568], [5.542, 3.768, 16.912], [5.568, 9.372, 21.776], [5.647, 2.849, 18.604], [7.352, 9.24, 18.049], [2.793, 4.12, 23.524], [9.345, 2.364, 23.168], [0.308, 5.866, 21.768], [8.532, 7.974, 15.926], [8.048, 7.62, 23.541], [6.678, 4.12, 22.067], [10.49, 4.116, 23.585], [1.495, 4.35, 19.974], [2.84, 2.367, 21.567], [9.312, 4.578, 19.373], [2.794, 7.621, 23.518], [7.903, 5.633, 17.174], [8.818, 9.06, 19.523], [7.428, 5.794, 14.607], [9.342, 5.865, 23.167], [0.756, 1.716, 16.26], [8.047, 4.118, 23.541], [8.097, 9.377, 21.585], [8.853, 2.579, 19.517], [10.494, 0.616, 23.588], [4.003, 8.198, 19.444], [6.682, 0.62, 22.07], [6.421, 10.276, 15.286], [5.567, 2.369, 21.777], [6.678, 7.62, 22.068], [0.254, 2.382, 18.719], [10.465, 0.545, 12.041], [9.22, 0.505, 19.34], [4.952, 9.918, 17.488], [9.952, 10.114, 16.273], [6.279, 9.23, 16.563], [8.408, 2.821, 13.061], [2.094, 2.363, 15.563], [1.561, 7.334, 19.965], [0.222, 9.121, 18.755], [8.497, 9.82, 14.01], [3.811, 8.394, 11.422], [9.514, 9.035, 15.064], [2.301, 10.219, 17.668], [4.589, 5.53, 14.852], [3.379, 1.381, 15.951], [6.918, 10.058, 13.835], [7.542, 2.311, 18.166], [9.596, 3.853, 12.961], [1.604, 1.694, 13.883], [2.691, 7.375, 11.282], [1.921, 4.805, 16.808], [3.652, 0.533, 17.338]]}, "structure_after_r2SCAN": {"cell_angstrom": [10.5, 10.5, 29.0], "elements": "O O O Si O Si O Si O O O Si Si O Si O Si O O Si O O O Si Si O O O Si Si O Si O Si O Si O Si O Si O O Si O Si O O O O Si O O O O O O O O O O Si O Si O Si O O O O O Si O Hf Hf O Hf O O O O O O Hf O Hf Hf O Hf O Hf O O O O O Hf Hf Hf O O Hf O Hf O O O O Hf Hf O O O Hf O O O Hf O O Hf O O O Hf O O O O O O Hf O Hf O O O Hf O O Hf O O Hf O O O O O V O V O O O O V O O O Be O V O Be Be Be", "tags": "1110100110100011111010010000001110010101011001001011010100111100100011102221121221221211112211121112121211212121221211222122212121112122121212211111111111111111111111", "positions_angstrom": [[2.893, 5.888, 10.252], [10.481, 7.299, 14.31], [4.549, 0.226, 10.005], [3.048, 6.274, 8.642], [5.879, 6.102, 10.079], [3.704, 4.766, 6.177], [3.866, 1.414, 7.687], [3.477, 9.843, 10.898], [1.378, 7.447, 11.901], [5.513, 8.206, 5.562], [6.49, 4.833, 12.233], [8.765, 9.824, 6.495], [5.03, 0.634, 8.504], [2.208, 0.648, 5.738], [1.354, 0.375, 12.892], [8.249, 9.66, 11.355], [5.676, 7.393, 9.176], [9.004, 5.364, 12.395], [8.644, 1.428, 10.016], [8.962, 6.721, 6.686], [2.538, 6.909, 14.139], [8.94, 5.704, 7.966], [10.147, 10.12, 5.65], [3.217, 5.41, 14.084], [7.987, 1.631, 8.481], [7.657, 6.452, 5.715], [0.04, 3.918, 9.123], [5.44, 9.821, 7.613], [5.764, 9.775, 6.006], [8.961, 4.293, 8.762], [1.117, 9.413, 13.771], [6.917, 8.783, 11.558], [0.996, 1.473, 9.484], [3.611, 1.467, 6.087], [2.461, 5.691, 5.574], [7.524, 5.891, 12.872], [8.666, 0.412, 7.685], [9.346, 0.166, 10.841], [1.766, 6.825, 7.821], [1.029, 10.356, 9.237], [6.324, 6.992, 7.76], [7.764, 4.301, 9.931], [3.429, 4.429, 10.985], [6.371, 1.542, 8.554], [6.106, 6.777, 6.154], [2.752, 0.21, 12.079], [8.414, 3.063, 7.832], [5.112, 5.533, 5.751], [2.264, 9.591, 9.868], [1.471, 6.856, 6.212], [6.355, 8.574, 10.03], [10.16, 9.762, 9.794], [4.819, 0.511, 5.41], [3.278, 4.835, 12.537], [8.879, 8.308, 7.091], [4.896, 3.878, 10.526], [3.632, 4.993, 7.797], [3.628, 3.132, 5.764], [2.311, 4.399, 15.002], [0.221, 3.195, 11.612], [1.321, 7.749, 13.452], [7.301, 7.358, 12.266], [1.202, 9.896, 6.157], [1.726, 8.403, 5.677], [6.329, 4.687, 10.636], [1.096, 9.805, 7.761], [4.09, 7.516, 8.84], [7.354, 10.024, 5.678], [6.084, 9.651, 12.614], [2.416, 3.38, 10.343], [0.87, 2.952, 10.152], [10.402, 6.494, 5.944], [4.126, 9.319, 22.937], [9.383, 9.314, 22.949], [5.273, 0.566, 23.371], [2.241, 9.137, 19.184], [2.619, 5.843, 17.712], [0.347, 2.314, 21.552], [1.734, 0.574, 19.724], [5.598, 5.818, 21.552], [5.269, 4.068, 23.366], [6.87, 4.007, 19.738], [4.122, 5.815, 22.936], [8.129, 2.314, 21.366], [5.714, 9.292, 19.167], [1.464, 0.566, 21.834], [4.154, 3.914, 19.304], [0.479, 5.75, 18.832], [9.356, 7.034, 19.088], [7.672, 5.779, 19.034], [0.35, 9.315, 21.554], [8.124, 5.817, 21.365], [0.377, 5.442, 16.844], [2.358, 3.329, 17.133], [5.623, 6.036, 18.194], [1.459, 7.564, 21.83], [6.034, 5.548, 16.145], [2.466, 2.597, 19.022], [6.942, 7.743, 19.783], [2.833, 0.57, 23.31], [0.378, 0.47, 17.738], [10.526, 7.56, 23.364], [3.81, 5.902, 19.205], [5.269, 7.566, 23.368], [10.0, 4.203, 14.53], [6.366, 0.504, 19.795], [8.087, 0.566, 23.328], [9.406, 5.836, 15.542], [4.124, 2.315, 22.939], [4.096, 1.487, 18.312], [2.872, 5.812, 21.348], [5.968, 7.745, 15.853], [1.46, 4.064, 21.832], [2.878, 9.326, 21.349], [5.629, 3.723, 16.729], [5.604, 9.318, 21.557], [5.724, 2.769, 18.394], [7.407, 9.218, 17.85], [2.829, 4.067, 23.305], [9.381, 2.311, 22.949], [0.344, 5.813, 21.549], [8.722, 7.866, 15.867], [8.084, 7.566, 23.322], [6.714, 4.066, 21.848], [10.526, 4.062, 23.367], [1.583, 4.307, 19.766], [2.876, 2.313, 21.348], [9.381, 4.522, 19.21], [2.83, 7.568, 23.3], [7.983, 5.545, 17.031], [8.876, 9.005, 19.316], [7.503, 5.747, 14.5], [9.378, 5.812, 22.948], [0.843, 1.649, 16.111], [8.083, 4.065, 23.322], [8.133, 9.323, 21.366], [8.923, 2.524, 19.32], [10.53, 0.563, 23.369], [4.047, 8.143, 19.249], [6.718, 0.567, 21.852], [6.564, 10.394, 15.172], [5.603, 2.316, 21.558], [6.714, 7.567, 21.849], [0.329, 2.338, 18.529], [10.47, 0.519, 12.01], [9.288, 0.45, 19.181], [4.98, 9.844, 17.275], [9.93, 10.122, 16.122], [6.361, 9.256, 16.361], [8.391, 2.745, 12.962], [2.158, 2.348, 15.425], [1.606, 7.272, 19.758], [0.272, 9.057, 18.539], [8.537, 9.626, 13.877], [3.85, 8.359, 11.384], [9.618, 8.963, 14.946], [2.347, 10.15, 17.448], [4.666, 5.542, 14.722], [3.436, 1.344, 15.759], [6.995, 10.032, 13.734], [7.629, 2.249, 17.964], [9.599, 3.76, 12.886], [1.613, 1.722, 13.752], [2.728, 7.35, 11.235], [1.999, 4.793, 16.622], [3.692, 0.467, 17.126]]}, "run_times": ["melt and quench of 2 cells with the learned potential PET-MAD, 64 runs (166 atoms): 1,975 to 5,824 s each on 4 vCPUs (AMD EPYC, Intel Xeon).", "r²SCAN relaxation, 127 runs (166 atoms): 112 to 1,187 s each on 16 vCPUs (AMD EPYC, Intel Xeon).", "HSE06 single point, 4 runs (166 atoms): 580 to 856 s each on 16 vCPUs (AMD EPYC, Intel Xeon)."]}